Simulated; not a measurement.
{"formula": "BaHgGeS4", "space_group": "Ama2", "property": "relaxed structure and formation energy", "method": {"name": "r²SCAN+rVV10", "program": "dft"}, "notes": ["A learned potential took the relaxation's first steps, and DFT finished it. No distortion of lower symmetry was looked for, except any that an order of spins or orbitals brings, so the crystal may be unstable against one.", "The values with spin–orbit coupling rest on a further run, with no atom moved. All the others leave it out.", "The hull is built from a list of measured and predicted phases of these elements, in the same method. Most of those were relaxed by a learned potential and then loosely by DFT, which in a few left the potential's cell as it was.", "A label such as S1 counts that element's sites, in the structure's order.", "Our list of phases has no other structure of this formula, so none was compared.", "The gap in r²SCAN+rVV10 is typically 20 to 30% too narrow, by our tests."], "structure": {"cell": {"a": 10.786, "b": 10.577, "c": 6.499}, "sites": [["Ba", "4a", 0, 0, 0], ["Hg", "4b", 0.25, 0.176, 0.4423], ["Ge", "4b", 0.25, 0.2873, 0.98], ["S", "4b", 0.25, 0.106, 0.7978], ["S", "4b", 0.25, 0.4405, 0.7555], ["S", "8c", 0.0869, 0.2744, 0.1897]], "relaxed_in": "r²SCAN+rVV10", "before_relaxation": {"source": "a guess, made by putting other elements into a structure that a learned potential had relaxed, and scaling its cell", "space_group": "Ama2", "cell": {"a": 11.005, "b": 10.717, "c": 6.469}, "sites": [["Ba", "4a", 0, 0, 0], ["Hg", "4b", 0.25, 0.1673, 0.4368], ["Ge", "4b", 0.25, 0.2858, 0.9841], ["S", "4b", 0.25, 0.1127, 0.8065], ["S", "4b", 0.25, 0.4331, 0.765], ["S", "8c", 0.0928, 0.2751, 0.1822]]}}, "values": {"formation_energy_eV_per_atom": -1.045, "energy_above_hull_meV_per_atom": 0, "cohesive_energy_eV_per_atom": 3.81, "band_gap_eV": 2.26, "gap_is_direct": true, "least_direct_gap_eV": 2.26, "density_g_per_cm3": 4.83, "volume_Å3_per_atom": 26.48, "magnetic_order": "none", "formation_energy_with_spin_orbit_eV_per_atom": -1.046, "band_gap_with_spin_orbit_eV": 2.25, "least_direct_gap_with_spin_orbit_eV": 2.25, "dimensions_of_bonding": 3, "is_polar": true, "nearest_neighbours_Å": {"Ge–S": 2.18, "Hg–S": 2.43, "Ba–S": 3.2}, "neighbours": {"Ba": "8 S at 3.20 to 3.29 Å", "Hg": "4 S (1 at 2.43, 2 at 2.62 and 1 at 2.77 Å) [HgS₄, with angles of 84, 95, 98 and 136°]", "Ge": "4 S (1 at 2.18, 2 at 2.23 and 1 at 2.25 Å) [GeS₄ tetrahedron, angles 104 to 117°]", "S1": "1 Ge at 2.25 Å, 1 Hg at 2.43 Å (Ge–S–Hg 104°) and 2 Ba at 3.20 Å", "S2": "1 Ge at 2.18 Å, 1 Hg at 2.77 Å (Ge–S–Hg 112°) and 2 Ba at 3.23 Å", "S3": "1 Ge at 2.23 Å, 1 Hg at 2.62 Å (Ge–S–Hg 83°) and 2 Ba at 3.26 and 3.29 Å"}, "shortest_distances_of_other_pairs_Å": {"Hg–Ge": 3.23}, "lowest_mixture_of_other_formulas": [{"formula": "BaGeS3", "space_group": "P2_1/c", "share_of_atoms": 0.714, "formation_energy_eV_per_atom": -1.35, "structure_is_from": "the Materials Project"}, {"formula": "HgS", "space_group": "P3_221", "share_of_atoms": 0.286, "formation_energy_eV_per_atom": -0.242, "structure_is_from": "the Materials Project"}], "energy_above_that_mixture_meV_per_atom": -11}, "notes_on_the_results": {"notes": ["Through its 8 S, Ba shares edges with 2 Ba, 2 Hg and 2 Ge, and corners with 4 Ba, 4 Hg and 4 Ge. Through its 4 S, Hg shares edges with 2 Ba and 1 Ge, and corners with 4 Ba and 2 Ge. Through its 4 S, Ge shares edges with 2 Ba and 1 Hg, and corners with 4 Ba and 2 Hg.", "The formation energy is relative to bcc Ba, solid Hg, diamond Ge and orthorhombic S₈.", "The relaxed crystal is itself among the listed phases, one from our own calculations.", "No moments survive from a start with parallel spins.", "The band gap is direct, at the zone-boundary point k = (0, 1, 0). Here k is in the reciprocal axes of the conventional cell."], "on_the_method": {"known_error": "On compounds with a large volume per atom in our tests, it missed measured formation enthalpies by 0.06 eV per atom and volumes by 1.7% on average. Its competing phases and elements may have used any of our builds. Put on one zero, their energies agreed within 0.13 meV per atom in nine of ten, but about one magnetic run in fifty ended in another state."}}, "run_times": {"relaxation_and_ground_state": ["The learned potential PET-MAD, first guess at the structure, which DFT may not use (14 atoms): 11 s on 4 vCPUs (Intel Xeon).", "r²SCAN+rVV10 single point, 3 runs (14 atoms): from 8 s (18 k-points) to 19 s (32 k-points, spin-polarised) on 4 vCPUs (AMD EPYC), summing to 45 s.", "r²SCAN+rVV10 relaxation (14 atoms, 32 k-points, 5 steps): 12 s on 16 vCPUs (AMD EPYC).", "r²SCAN+rVV10 single point with band energies (14 atoms, 32 k-points, bands at 54 k-points): 11 s on 16 vCPUs (AMD EPYC).", "r²SCAN+rVV10 single point with band energies (14 atoms, 32 k-points, bands at 4 k-points): 11 s on 4 vCPUs (AMD EPYC).", "r²SCAN+rVV10+SOC single point with band energies (14 atoms, 18 k-points, bands at 9 k-points): 12 s on 16 vCPUs (AMD EPYC).", "Together these used 14 vCPU-minutes."]}}